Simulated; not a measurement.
{"formula": "MgSnSb", "space_group": "Cm", "property": "orbital make-up of the electronic states", "method": {"name": "r²SCAN+rVV10, with Löwdin's projections of the states", "program": "our DFT code", "known_error": "In our tests on 61 crystals, our DFT code and VASP agreed within 0.05 eV on a centre and 1 point on a share nine times in ten, but another choice of orbitals often changes a share by 10 to 60% of itself, and typically moves a centre by 0.1 eV, or by 0.3 for an early metal's d and 0.7 for a metal's p."}, "notes": ["Our DFT code projects the states on free atoms' orbitals, made orthogonal by Löwdin's method, and our own script averages over energy, so counts and shares are approximate.", "A shell's centre is the mean energy of the middle 80% of its filled states, over all its element's atoms, and its marks are the means around their 10% and 90% points. Its count includes its share of the bonds, so a formally empty shell has one too.", "Energies are from the Fermi level, and states are counted down to −17 eV. A shell may have gaps between its marks, so its centre is a mean and needn't be a level. Weight in a distant band can pull a mark far out, and the centre too.", "Densities of states are of both spins, and are converged to about 5%, except beside narrow peaks and in dips. Those at the Fermi level are averaged over about 0.1 eV, so beside a steep edge they take in its tail.", "The rest of the states lies in shells that aren't named, such as most elements' outer s, or in no orbital, as between the atoms. Most metals' empty p shells aren't projected on, so their neighbours' counts and shares take in part of that weight.", "These states are calculated without spin–orbit coupling, which would split Sb 5p and Sn 5p."], "caution": "The crystal's structure or ground state is in some doubt; see the notes after the results.", "structure": {"cell": {"a": 8.033, "b": 4.873, "c": 9.88, "beta": 98.04}, "sites": [["Mg", "2a", 0, 0, 0], ["Mg", "2a", 0.4587, 0, 0.7641], ["Sn", "2a", 0.4612, 0, 0.3377], ["Sn", "2a", 0.8148, 0, 0.4288], ["Sb", "2a", 0.3523, 0, 0.0537], ["Sb", "2a", 0.7936, 0, 0.7127]], "relaxed_in": "r²SCAN+rVV10", "starting_structure": "a calculated one from the Alexandria database"}, "values": {"filled_shells": {"Sn 5s": {"electrons_per_atom": 1.4, "centre_eV": -7.8, "lower_mark_eV": -10.3, "upper_mark_eV": -4.3}, "Sn 5p": {"electrons_per_atom": 2.5, "centre_eV": null, "lower_mark_eV": null, "upper_mark_eV": -1.2}, "Sb 5s": {"electrons_per_atom": 1.7, "centre_eV": -9.27, "lower_mark_eV": -10.2, "upper_mark_eV": -5.8}, "Sb 5p": {"electrons_per_atom": 4.4, "centre_eV": -2.29, "lower_mark_eV": -4.4, "upper_mark_eV": -0.9}}, "states_at_the_fermi_level_per_eV_per_atom": 0.034, "mean_states_per_eV_per_atom_in_ranges_from_the_fermi_level": {"−1.5 to 0 eV": 0.4, "−0.3 to 0 eV": 0.064, "0 to 0.3 eV": 0.048, "0 to 1.5 eV": 0.23}, "shares_at_the_fermi_level_percent": {"Sb 5p": 46, "Sn 5p": 36, "Sn 5s": 12, "Sb 5s": 1, "the rest": 6}, "states_at_the_fermi_level_per_eV_per_atom_of_its_element": {"Sn 5s": 0.012, "Sn 5p": 0.036, "Sb 5s": 0.001, "Sb 5p": 0.047}}, "ground_state": {"method": "r²SCAN+rVV10", "program": "our DFT code", "energy_above_hull_meV_per_atom": 77, "magnetic_order": "none"}, "notes_on_the_results": {"notes": ["Part of Sn 5p lies far down, among the s bands, which pull its lower mark down to −8.2 eV, and can pull its centre too, which comes out at −3.22 eV, so neither is given as a value.", "Within 1.5 eV of the Fermi level the density of states, per eV and atom and averaged over about 0.1 eV, is highest (0.80) at the lower end of that range. Within 1.5 eV of the Fermi level it is lowest (0.025) at +0.05 eV.", "The remaining notes are on the crystal's structure and ground state.", "The crystal's relaxation began in space group P1 with 6 atoms in the primitive cell, and ended within 0.03 Å of the higher symmetry of space group Cm.", "The ground state's bands, in r²SCAN+rVV10, touch or overlap only slightly, and that functional can close a real gap."]}, "run_times": {"this_property": ["Our DFT code, r²SCAN+rVV10 single point with density of states (6 atoms, 324 k-points, 1,792-point k-mesh for the density of states): 83 s on 16 vCPUs (AMD EPYC)."]}}